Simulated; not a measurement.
{"formula": "Er2(C2O4)(HPO3)2·4H2O", "space_group": "P-1", "property": "electronic permittivity and Born charges", "method": {"name": "HSE06 perturbation theory, with the ions held, on the structure from r²SCAN", "program": "our DFT code", "known_error": "In our tests of HSE06 on 19 crystals without moments, the electronic permittivity was typically 2% from the measured one, and at worst 35% too low, but no tested crystal was molecular or hydrogen-bonded or had 4f in the core."}, "notes": ["The indices and the reflectance, at normal incidence, hold well below the gap and above the vibrations, and the polarisability is by Clausius and Mossotti's relation. A single permittivity is a mean over directions, and the single index and the reflectance follow from the mean electronic permittivity. The principal indices are listed lowest first, and the birefringence is their spread.", "Tensors have x along a and y in the plane of a and b, and a Born tensor is that of the atom at its site's listed position, with a row for each direction of the field. An element's sites are numbered in the structure's order.", "The structure's stability wasn't tested in HSE06.", "The remaining notes are on the crystal's structure and ground state.", "Er is calculated as trivalent, with its 4f electrons held in the core, so their moment and levels are left out. Its PAW file is pslibrary's, regenerated with an added f projector that was set by agreement with VASP.", "The gap in r²SCAN is usually too narrow, but the 4f levels that are left out, above all Pr's and Tb's, can really lie inside a wide gap, and make the real one narrower still."], "structure": {"cell": {"a": 6.395, "b": 6.801, "c": 7.5, "alpha": 110.76, "beta": 94.67, "gamma": 91}, "sites": [["Er", "2i", 0.1228, 0.2211, 0.4338], ["H", "2i", 0.1655, 0.5162, 0.8169], ["H", "2i", 0.275, 0.3202, 0.8519], ["H", "2i", 0.391, 0.7094, 0.2957], ["H", "2i", 0.5465, 0.152, 0.9314], ["H", "2i", 0.5435, 0.7628, 0.8722], ["C", "2i", 0.0646, 0.9074, 0.0011], ["P", "2i", 0.3327, 0.747, 0.4794], ["O", "2i", 0.0597, 0.7553, 0.8448], ["O", "2i", 0.1642, 0.9227, 0.1559], ["O", "2i", 0.1796, 0.5671, 0.4702], ["O", "2i", 0.1987, 0.9428, 0.5371], ["O", "2i", 0.2002, 0.3688, 0.7567], ["O", "2i", 0.4229, 0.212, 0.9926], ["O", "2i", 0.4672, 0.2289, 0.3897]], "relaxed_in": "r²SCAN", "starting_structure": "a measured one from the Crystallography Open Database"}, "values": {"electronic_permittivity": 2.53, "refractive_index": 1.59, "principal_refractive_indices": [1.544, 1.598, 1.627], "birefringence": 0.083, "reflectance_below_the_gap": 0.052, "electronic_polarisability_Å3_per_formula_unit": 24.5, "electronic_permittivity_tensor": [[2.52, -0.08, 0.08], [-0.08, 2.47, 0.03], [0.08, 0.03, 2.6]], "born_charges_e": [{"site": "Er", "mean": 3.84, "tensor": [[3.97, 0.05, 0.05], [-0.02, 3.75, 0.09], [0.08, 0.17, 3.78]]}, {"site": "H1", "mean": 0.66, "tensor": [[0.48, -0.29, -0.1], [-0.29, 1.13, 0.19], [-0.18, 0.4, 0.37]]}, {"site": "H2", "mean": 0.65, "tensor": [[0.59, -0.25, 0.24], [-0.24, 0.71, -0.37], [0.26, -0.44, 0.65]]}, {"site": "H3", "mean": -0.2, "tensor": [[-0.22, -0.02, 0.01], [-0.03, -0.19, -0.01], [0, -0.01, -0.19]]}, {"site": "H4", "mean": 0.47, "tensor": [[0.65, 0, -0.17], [-0.06, 0.39, 0.04], [-0.04, -0.01, 0.39]]}, {"site": "H5", "mean": 0.51, "tensor": [[0.31, 0.05, 0.01], [0.06, 0.39, -0.13], [-0.05, -0.06, 0.81]]}, {"site": "C", "mean": 1.65, "tensor": [[0.86, -0.23, 0.51], [-0.18, 0.96, 0.41], [0.52, 0.38, 3.12]]}, {"site": "P", "mean": 3.01, "tensor": [[3.76, -0.15, 0.54], [-0.02, 3.19, 0.16], [0.47, -0.02, 2.07]]}, {"site": "O1", "mean": -1.51, "tensor": [[-0.79, 0.24, -0.26], [0.31, -1.28, -0.37], [-0.02, -0.75, -2.44]]}, {"site": "O2", "mean": -1.45, "tensor": [[-1.06, 0.26, -0.33], [0.19, -0.85, -0.15], [-0.58, 0.16, -2.43]]}, {"site": "O3", "mean": -1.81, "tensor": [[-1.93, -0.42, 0.1], [-0.57, -2.52, -0.2], [0.02, -0.21, -0.98]]}, {"site": "O4", "mean": -1.8, "tensor": [[-2.01, 0.39, 0.17], [0.48, -2.33, -0.02], [0.16, 0.1, -1.06]]}, {"site": "O5", "mean": -1.26, "tensor": [[-0.98, 0.27, -0.14], [0.23, -1.34, 0.02], [-0.07, 0, -1.46]]}, {"site": "O6", "mean": -0.98, "tensor": [[-0.92, 0.03, 0.01], [0.07, -0.93, 0.19], [-0.05, 0.18, -1.11]]}, {"site": "O7", "mean": -1.77, "tensor": [[-2.7, 0.08, -0.65], [0.08, -1.09, 0.15], [-0.53, 0.13, -1.52]]}]}, "ground_state": {"method": "r²SCAN", "program": "our DFT code", "energy_above_hull_meV_per_atom": 114, "magnetic_order_without_4f_moments": "none"}, "run_times": {"this_property": ["Our DFT code, HSE06 single point (30 atoms, 12 k-points): 64 s on 16 vCPUs (AMD EPYC).", "Our DFT code, HSE06 DFPT permittivity and Born charges with their ground state (30 atoms, 12 k-points): 4.5 min on 16 vCPUs (Intel Xeon).", "Together these used 90 vCPU-minutes."]}}